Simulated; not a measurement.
{"title": "On fluorinated α-Al₂O₃(0001), with 15.3 F per nm², one Al atom takes 3 CH₃ in exchange for the surface's halide", "sort": "ligand exchange", "process": "A model of a step in thermal atomic layer etching. Materials and reagents are varied systematically, so this pair needn't be a known or workable etch.", "surface": "fluorinated α-Al₂O₃(0001), with 15.3 F per nm². The reacting atom is one of the top Al atoms, chosen for its bonds to F. It starts with 3 O and 3 F as neighbours, of which no F is terminal.", "notation": "Each energy is that of its equation's right side less the left, so it's negative where energy is released. What isn't in square brackets is a gas.", "series": [{"series": "On fluorides and fluorinated surfaces, a metal atom takes 3 CH₃ in exchange for the surface's halide", "what_changes": "the surface", "here": "fluorinated α-Al₂O₃(0001), with 15.3 F per nm²"}, {"series": "On surfaces of Al₂O₃ that end in a halide, a metal atom takes 3 CH₃ in exchange for the surface's halide", "what_changes": "the face or the site", "here": "fluorinated α-Al₂O₃(0001), with 15.3 F per nm²"}, {"series": "On fluorinated α-Al₂O₃(0001), with 15.3 F per nm², one Al atom takes 3 of an anionic ligand in exchange for the surface's halide", "what_changes": "the ligand", "here": "CH₃"}, {"series": "On fluorinated α-Al₂O₃(0001), with 15.3 F per nm², one Al atom takes one CH₃ after another", "what_changes": "their number", "here": 3}, {"series": "On fluorides and fluorinated surfaces, a metal atom takes as many CH₃ as its valence", "what_changes": "the surface", "here": "fluorinated α-Al₂O₃(0001), with 15.3 F per nm²"}], "method": {"slab": "The slab was cut from the bulk crystal, with 4 Al–O₃–Al layers, of which the lowest is held. Each outer Al and its three O were replaced by three F. Its back has the same ending, which is held too. For this record DFT relaxed all but the 28 held atoms of the slab's 126 (Al₄₂O₄₂F₄₂), in a periodic cell of 12.58 by 12.58 Å at 120° (1.37 nm²) that is 25 Å high.", "dft": "Plane-wave PAW DFT in our DFT code, with a cutoff of 570 eV (around which the plane waves fade out), the Γ point alone, Gaussian smearing of 0.02 eV and a dipole correction. Each gas is one molecule in a box, at the same cutoff. Structures were converged on r²SCAN+rVV10's own forces, to 0.03 eV/Å unless a doubt says otherwise, by our optimiser, in which a learned potential only chooses the next point. Each energy is then a single point with a search for lower electronic states, magnetic ones included. The values in HSE06-D3(BJ), rev-vdW-DF2, RPBE and ωB97M-V are such single points on r²SCAN+rVV10's structures, and not those methods' own minima or saddles. RPBE has no dispersion term, so can put a state that dispersion binds, as it does a large adsorbed molecule, far too high.", "search": "Each changed surface was searched with the potential PET-MAD-S 1.6, learned from r²SCAN without spin, with D3(BJ) added, in 432 to 480 relaxations from random starts, short hot dynamics, ligands placed anew and hops of anions. Only forms in which every ligand is whole and bonded to the reacting atom, and no other metal atom has moved by over 1.6 Å, were counted. Those counts include a deeper search, from new starts and with more moves of anions, for the surface with 2 CH₃ on its Al atom and 2 F fewer, the surface with 3 CH₃ on its Al atom and 3 F fewer and the surface without its Al atom and 3 F. The vacancy was also searched without the limit on moves, which gained 0.1 eV at most. More starts were then made from these states' forms and their relatives' (with other ligands, or more or fewer, on this slab or a like one), and most were first relaxed and ranked with a second learned potential. Such a start led DFT to the given form of [the surface with 3 CH₃ on its Al atom and 3 F fewer]. This record's counts and times leave out that ranking, and the starts that weren't kept. Molecules' shapes and spins were searched with the learned potential OrbMol-v2. DFT relaxed the lowest one or few of each, and its own lowest is given. A lower form may exist."}, "known_errors": ["This sort missed our check against the temperatures at which chlorosilanes and TiCl₄ begin to etch fluoride powders, which tests only an order. Over 17 cases, the energy of an atom's whole removal from one flat face in r²SCAN+rVV10 put 28 of 38 like pairs (74%) in the measured order, where the mark was 75% and chance gives 50%. Those cases rest on seven slabs, and no other ligand or sort of surface was tested.", "A search with twice the effort and another seed led DFT to a form of one of the changed surfaces over 0.1 eV lower in 11 of 46 repeated cases (by up to 1.33 eV). Those repeats were made without any deeper search. On halides, slabs with 1.5 to 2.1 times the atoms changed 12 cases' energies by 0.076 eV on average (2.1% of their mean size), and by at most 0.22. VASP, on the same structures and where it found the same total moments, changed 26 cases' energies by 0.035 eV on average (1.3% of their mean size), and by at most 0.18. A finer k-mesh changed 24 cases' energies by 0.007 eV on average (0.2% of their mean size), and by at most 0.08.", "With two or more ligands on the atom, one search alone can miss a far lower form. ", "Molecules and crystals passed our check of the changes between like cases, against measured or tabulated enthalpies, which include the vibrations that these energies lack. r²SCAN+rVV10's mean errors, with their shares of the enthalpies' mean size, were 0.17 eV (5%) for 19 sublimations of halides, 0.10 eV (9%) for 13 gaseous dimers and adducts, 0.31 eV (33%) for 9 gas reactions that each exchange two to four F for Cl (half of it from InF₃ alone) and 0.33 eV (35%) for 4 reactions that form gaseous acetylacetonates. In the first two groups its values mostly lie above the enthalpies. On r²SCAN+rVV10's structures the four shares were 4, 8, 50 and 52% in HSE06-D3(BJ); 11, 10, 39 and 46% in rev-vdW-DF2; 43, 42, 41 and 53% in RPBE; 4, 5, 35 and 24% in ωB97M-V.", "Energies are electronic ones, extrapolated to no smearing, with no zero-point, thermal or entropy terms and no spin–orbit coupling. They hold for this slab and coverage, and the slab's size wasn't varied for this case.", "These are differences between minima. No barrier was calculated, nor any decomposition of the ligands, and each gas is the one written molecule, though some would condense or form larger ones."], "doubts": ["Its metal atoms are sixfold, under a closed layer of bridging F, so it's probably far less reactive than a rough fluorinated surface."], "values": [{"quantity": "energy to take up the last ligand from its acid", "definition": "[the surface with 2 CH₃ on its Al atom and 2 F fewer] + CH₄ → [the surface with 3 CH₃ on its Al atom and 3 F fewer] + HF", "eV": {"r²SCAN+rVV10": 3.61, "HSE06-D3(BJ)": 3.33, "rev-vdW-DF2": 3.45, "ωB97M-V": 3.48}}, {"quantity": "energy for the atom to leave with its ligands", "definition": "[the surface with 3 CH₃ on its Al atom and 3 F fewer] → [the surface without its Al atom and 3 F] + Al(CH₃)₃", "eV": {"r²SCAN+rVV10": 0.9, "HSE06-D3(BJ)": 1.0, "ωB97M-V": 0.88}}, {"quantity": "energy for the atom to leave as its plain halide", "definition": "[the starting surface] → [the surface without its Al atom and 3 F] + AlF₃", "eV": {"r²SCAN+rVV10": 4.86, "HSE06-D3(BJ)": 4.6, "rev-vdW-DF2": 4.01, "RPBE": 2.45, "ωB97M-V": 4.67}, "agreement": "The 4 methods with dispersion agree on the sign, and span 0.85 eV, or 17% of r²SCAN+rVV10's value. RPBE, without dispersion, has the same sign as r²SCAN+rVV10."}, {"quantity": "energy of the whole removal from this site", "definition": "[the starting surface] + 3 CH₄ → [the surface without its Al atom and 3 F] + Al(CH₃)₃ + 3 HF", "eV": {"r²SCAN+rVV10": 10.83, "HSE06-D3(BJ)": 10.18, "rev-vdW-DF2": 9.74, "RPBE": 8.05, "ωB97M-V": 10.45}, "agreement": "The 4 methods with dispersion agree on the sign, and span 1.09 eV, or 10% of r²SCAN+rVV10's value. RPBE, without dispersion, has the same sign as r²SCAN+rVV10."}, {"quantity": "dimerisation energy of the product", "definition": "2 Al(CH₃)₃ → (Al(CH₃)₃)₂", "eV": {"r²SCAN+rVV10": -1.12, "HSE06-D3(BJ)": -1.05, "rev-vdW-DF2": -0.88, "RPBE": -0.45, "ωB97M-V": -0.97}, "agreement": "The 4 methods with dispersion agree on the sign, and span 0.24 eV, or 21% of r²SCAN+rVV10's value. RPBE, without dispersion, has the same sign as r²SCAN+rVV10."}, {"quantity": "energy to take up the last ligand from another reagent", "definition": "[the surface with 2 CH₃ on its Al atom and 2 F fewer] + Al(CH₃)₃ → [the surface with 3 CH₃ on its Al atom and 3 F fewer] + AlF(CH₃)₂", "eV": {"r²SCAN+rVV10": 1.44, "HSE06-D3(BJ)": 1.29, "ωB97M-V": 1.37}}, {"quantity": "energy of the whole removal from this site by that reagent", "definition": "[the starting surface] + 2 Al(CH₃)₃ → [the surface without its Al atom and 3 F] + 3 AlF(CH₃)₂", "eV": {"r²SCAN+rVV10": 4.32, "HSE06-D3(BJ)": 4.06, "rev-vdW-DF2": 3.43, "RPBE": 1.87, "ωB97M-V": 4.11}, "agreement": "The 4 methods with dispersion agree on the sign, and span 0.89 eV, or 21% of r²SCAN+rVV10's value. RPBE, without dispersion, has the same sign as r²SCAN+rVV10."}], "states": {"about": "All of these are r²SCAN+rVV10's, unless a key names another method. An atom's number is its place in the cell, and a bonded neighbour is any atom within about 1.3 times the sum of the covalent radii. A slab's gap and edges are those of the whole thin slab at its k-points, surface states and underside included, so they aren't the material's own. Where a molecule has no bound empty level, its LUMO is a state of its box. The dipole is the whole cell's, and is positive where its positive end is on top. Numbers differ from state to state. Positions are those of the reacting atom, its ligands and their bonded neighbours, or of the atoms around a vacancy, with the vacuum along +z.", "each": [{"state": "the starting surface", "formula": "Al₄₂O₄₂F₄₂", "bonded_neighbours_Å": {"Al104": "F113 1.76, F116 1.76, F120 1.76, O79 1.92, O74 1.92, O73 1.92"}, "bonds_that_tie_it_to_the_surface_Å": {"Al104": [1.76, 1.76, 1.76, 1.92, 1.92, 1.92]}, "bader_charges_e": {"Al104": 2.62}, "gap_eV": {"r²SCAN+rVV10": 7.71, "HSE06-D3(BJ)": 8.7}, "band_edges_from_the_vacuum_eV": {"r²SCAN+rVV10": {"highest_filled": -9.32, "lowest_empty": -1.61}, "HSE06-D3(BJ)": {"highest_filled": -10.19, "lowest_empty": -1.5}}, "dipole_e_Å": -0.04, "positions_Å": "O73 1.11 0.96 10.24; O74 0.28 -1.44 10.24; O79 -1.39 0.48 10.24; Al104 0.00 0.00 11.48; F113 1.52 -0.31 12.31; F116 -1.03 -1.15 12.31; F120 -0.49 1.47 12.31"}, {"state": "the surface with 2 CH₃ on its Al atom and 2 F fewer", "formula": "Al₄₂C₂H₆O₄₂F₄₀", "other_starts_relaxed_by_dft_lie_higher_by_eV": [0.62, 0.8, 0.91], "bonded_neighbours_Å": {"Al104": "F113 1.81, O79 1.94, O74 1.97, O73 2.00, C129 2.05, C125 2.07"}, "bonds_that_tie_it_to_the_surface_Å": {"Al104": [1.81, 1.94, 1.97, 2.0]}, "ligands'_bonds_to_metal_atoms_Å": ["CH₃: C125–Al92 2.20, C125–Al104 2.07", "CH₃: C129–Al96 2.20, C129–Al104 2.05"], "rise_from_its_starting_place_Å": 0.11, "bader_charges_e": {"Al104": 2.55, "C125": -0.89, "C129": -0.91, "sum over the ligands": -1.54}, "gap_eV": {"r²SCAN+rVV10": 6.81, "HSE06-D3(BJ)": 7.55}, "dipole_e_Å": 0.27}, {"state": "the surface with 3 CH₃ on its Al atom and 3 F fewer", "formula": "Al₄₂C₃H₉O₄₂F₃₉", "other_starts_relaxed_by_dft_lie_higher_by_eV": [0.18, 0.18, 0.18, 0.24], "bonded_neighbours_Å": {"Al104": "O74 1.99, O79 1.99, O73 1.99, C128 2.10, C124 2.10, C132 2.10"}, "bonds_that_tie_it_to_the_surface_Å": {"Al104": [1.99, 1.99, 1.99]}, "ligands'_bonds_to_metal_atoms_Å": ["CH₃: C124–Al92 2.18, C124–Al104 2.10", "CH₃: C128–Al96 2.18, C128–Al104 2.10", "CH₃: C132–Al95 2.18, C132–Al104 2.10"], "rise_from_its_starting_place_Å": 0.17, "bader_charges_e": {"Al104": 2.52, "C124": -0.89, "C128": -0.89, "C132": -0.89, "sum over the ligands": -2.33}, "gap_eV": {"r²SCAN+rVV10": 6.75, "HSE06-D3(BJ)": 7.48}, "band_edges_from_the_vacuum_eV": {"r²SCAN+rVV10": {"highest_filled": -7.82, "lowest_empty": -1.07}, "HSE06-D3(BJ)": {"highest_filled": -8.44, "lowest_empty": -0.96}}, "dipole_e_Å": 0.37}, {"state": "CH₄", "formula": "CH₄", "bonded_neighbours_Å": {"H1": "C2 1.09"}, "bader_charges_e": {"H1": -0.01, "C2": 0.02}}, {"state": "HF", "formula": "HF", "bonded_neighbours_Å": {"H1": "F2 0.92"}, "bader_charges_e": {"H1": 0.72, "F2": -0.72}}, {"state": "the surface without its Al atom and 3 F", "formula": "Al₄₁O₄₂F₃₉", "bonded_neighbours_Å": {"O74": "Al96 1.75, Al70 1.79, Al62 1.88", "O79": "Al92 1.75, Al69 1.79, Al62 1.88", "O73": "Al95 1.75, Al67 1.79, Al62 1.88", "Al96": "O74 1.75, O78 1.82, O83 1.86, F112 1.85, F118 1.86", "Al92": "O79 1.75, O76 1.82, O82 1.86, F106 1.85, F116 1.86", "Al95": "O73 1.75, O81 1.82, O88 1.86, F115 1.85, F111 1.86", "F116": "Al103 1.78, Al92 1.86", "F111": "Al99 1.78, Al95 1.86"}, "gap_eV": {"r²SCAN+rVV10": 6.72, "HSE06-D3(BJ)": 7.78}, "positions_Å": "O73 7.45 11.89 10.23; O74 6.58 9.39 10.23; O79 4.84 11.39 10.23; Al92 4.46 12.93 10.98; Al95 8.96 11.46 10.98; Al96 5.44 8.29 10.98; F111 8.82 12.80 12.26; F116 3.37 12.13 12.26"}, {"state": "Al(CH₃)₃", "formula": "AlC₃H₉", "bonded_neighbours_Å": {"Al1": "C2 1.95, C10 1.95, C6 1.95"}, "bader_charges_e": {"Al1": 2.35, "C2": -0.75, "C6": -0.75, "C10": -0.75}, "homo_lumo_gap_eV": {"r²SCAN+rVV10": 5.76, "HSE06-D3(BJ)": 6.41}, "positions_Å": "Al1 8.61 8.16 8.60; C2 8.59 7.18 6.91; H3 7.78 6.46 6.83; H4 8.52 7.86 6.05; H5 9.53 6.63 6.78; C6 7.42 7.62 10.05; H7 7.60 6.58 10.34; H8 7.52 8.23 10.95; H9 6.37 7.66 9.74; C10 9.84 9.66 8.85; H11 9.34 10.53 9.27; H12 10.62 9.39 9.57; H13 10.35 9.97 7.93"}, {"state": "AlF₃", "formula": "AlF₃", "bonded_neighbours_Å": {"Al1": "F4 1.63, F3 1.63, F2 1.63"}, "bader_charges_e": {"Al1": 2.6, "F4": -0.87}}, {"state": "(Al(CH₃)₃)₂", "formula": "Al₂C₆H₁₈", "bonded_neighbours_Å": {"Al1": "C6 1.95, C2 1.96, C15 2.13, C10 2.13", "Al14": "C23 1.95, C19 1.95, C15 2.13, C10 2.13"}, "bader_charges_e": {"Al1": 2.39, "Al14": 2.39, "C23": -0.72}}, {"state": "AlF(CH₃)₂", "formula": "AlC₂H₆F", "bonded_neighbours_Å": {"Al1": "F2 1.66, C3 1.94, C7 1.94"}, "bader_charges_e": {"Al1": 2.41, "F2": -0.89, "C7": -0.77}}]}, "run_times": ["r²SCAN+rVV10 relaxation in our DFT code, with the learned potential PET-MAD choosing the steps, 12 runs (122 to 135 atoms): 31 to 146 s each on 16 vCPUs (AMD EPYC, AMD EPYC 9755, Intel Xeon).", "r²SCAN+rVV10 single point in our DFT code, with a search for lower electronic states, 12 runs (122 to 135 atoms): 44 to 106 s each on 16 vCPUs (AMD EPYC, AMD EPYC 9755, Intel Xeon).", "search for low forms with the learned potential PET-MAD and D3(BJ), 9 runs (122 to 135 atoms): 1,167 to 4,270 s each on 16 vCPUs (AMD EPYC, Intel Xeon).", "search for low forms with the learned potential PET-MAD and D3(BJ) (126 atoms): 1,660 s on 32 vCPUs (Intel Xeon).", "rev-vdW-DF2 single point in our DFT code, with a search for lower electronic states, 5 runs (122 to 135 atoms): 33 to 85 s each on 16 vCPUs (AMD EPYC, AMD EPYC 9755, Intel Xeon).", "RPBE single point in our DFT code, with a search for lower electronic states, 5 runs (122 to 135 atoms): 27 to 50 s each on 16 vCPUs (AMD EPYC, AMD EPYC 9755).", "HSE06-D3(BJ) single point in our DFT code, with a search for lower electronic states, 4 runs (122 to 132 atoms): 11 to 15 s each on one H200.", "ωB97M-V single point in our DFT code, with a search for lower electronic states, 4 runs (122 to 132 atoms): 24 to 26 s each on one H200.", "HSE06-D3(BJ) single point in our DFT code, with a search for lower electronic states (135 atoms): 15 s on one H100.", "ωB97M-V single point in our DFT code, with a search for lower electronic states (135 atoms): 28 s on one H100.", "search for a molecule's low forms with the learned potential OrbMol-v2, 6 runs (2 to 25 atoms): 12 to 242 s each on 8 vCPUs (AMD EPYC).", "r²SCAN+rVV10 relaxation of a molecule in our DFT code, with the learned potential OrbMol-v2 choosing the steps, 6 runs (2 to 26 atoms): 12 to 42 s each on 16 vCPUs (AMD EPYC).", "r²SCAN+rVV10 single point of a molecule in our DFT code, with a search for lower electronic states, 6 runs (2 to 26 atoms): 29 to 67 s each on 8 vCPUs (AMD EPYC).", "rev-vdW-DF2 single point of a molecule in our DFT code, with a search for lower electronic states, 6 runs (2 to 26 atoms): 18 to 33 s each on 8 vCPUs (AMD EPYC).", "RPBE single point of a molecule in our DFT code, with a search for lower electronic states, 6 runs (2 to 26 atoms): 9 to 19 s each on 8 vCPUs (AMD EPYC).", "HSE06-D3(BJ) single point of a molecule in our DFT code, with a search for lower electronic states, 5 runs (2 to 13 atoms): 19 to 41 s each on 8 vCPUs (AMD EPYC).", "ωB97M-V single point of a molecule in our DFT code, with a search for lower electronic states, 3 runs (2 to 5 atoms): 63 to 72 s each on 8 vCPUs (AMD EPYC).", "a run of our DFT code that needed more memory, 2 runs (10 to 13 atoms): 31 to 49 s each on 8 vCPUs (AMD EPYC).", "ωB97M-V single point of a molecule in our DFT code, with a search for lower electronic states, 3 runs (10 to 26 atoms): 17 to 19 s each on one H200.", "HSE06-D3(BJ) single point of a molecule in our DFT code, with a search for lower electronic states (26 atoms): 14 s on one H200."]}